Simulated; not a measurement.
{"formula": "Nb2S2IBr", "space_group": "Imm2", "property": "band gap", "method": {"name": "HSE06, without phonons or spin–orbit coupling, but for the values that name the coupling", "program": "dft", "known_error": "We have no test on such crystals, and in our tests on other compounds of early transition metals HSE06 was usually wider than the measured gap, mostly an edge of absorption, by 0.4 to 1.0 eV."}, "notes": ["The change that spin–orbit coupling makes to the gap is from HSE06 made self-consistent with it.", "Coordinates of k are in the reciprocal axes of the conventional cell."], "values": {"band_gap_eV": 0.92, "gap_type": "direct", "valence_top_at": "zone-boundary point k = (0, 0, 1)", "conduction_bottom_at": "zone-boundary point k = (0, 0, 1)", "least_direct_gap_eV": 0.92, "band_gap_with_spin_orbit_eV": 0.92, "least_direct_gap_with_spin_orbit_eV": 0.92}, "structure": {"cell": {"a": 7.543, "b": 7.368, "c": 10.301}, "sites": [["Nb", "4c", 0.2144, 0, 0], ["Nb", "4d", 0, 0.1851, 0.1909], ["S", "4c", 0.2641, 0, 0.2286], ["S", "4d", 0, 0.234, 0.9589], ["I", "4c", 0.2529, 0, 0.7105], ["Br", "4d", 0, 0.2588, 0.465]], "relaxed_in": "r²SCAN+rVV10", "starting_structure": "a calculated one, made by putting other elements into a structure from the Materials Project or the Crystallography Open Database and relaxing it with the learned potential PET-OMat"}, "ground_state": {"method": "r²SCAN+rVV10", "program": "dft", "energy_above_hull_meV_per_atom": 17, "band_gap_eV": 0.33, "band_gap_with_spin_orbit_eV": 0.33, "magnetic_order": "none"}, "notes_on_the_results": {"notes": ["The coupling changes the ground state's gap by at most a third, and on average narrows its direct gaps by under a third of the least one, so the bands are taken not to be inverted by it."]}, "run_times": {"this_property": ["HSE06 single point, 4 runs (12 atoms): from 16 s (4×4×4 k-mesh) to 19 s (3×3×3 k-mesh) on 16 vCPUs, summing to 70 s.", "HSE06 single point with band energies, 2 runs (12 atoms): 20 s (48 k-points, bands at 3 k-points) and 36 s (3×3×3 k-mesh, bands at 5 k-points) on 16 vCPUs.", "HSE06+SOC single point with band energies (12 atoms, 48 k-points, bands at 1 k-point): 3.2 min on 32 vCPUs (Intel Xeon).", "Together these used 2.2 vCPU-hours."]}}